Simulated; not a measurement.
{"formula": "Na2MgSi5O12", "space_group": "P2/c", "property": "point defect", "of": {"defect": "Li on Mg's site"}, "method": {"name": "r²SCAN supercell at one k-point, searched from several starting structures in PBEsol, corrected for its size, and set against HSE06's band edges", "program": "VASP 6.6.1, with our DFT code for the band edges and the permittivity, and pydefect 0.10.1 for the correction", "known_error": "Twenty-four acceptors' levels were 0.26 eV from measured ones on average, and mostly too deep, and localised holes were up to 0.8 eV too deep; formation energies were 0.5 eV off for Schottky and Frenkel pairs, nearly all in halides, and a like calculation of neutral oxygen vacancies was 0.8 eV off."}, "notes": ["Charges from +1 to −1 were calculated, in a supercell of 120 atoms whose images lie 10.1 Å apart. There, at one mean-value k-point, away from Γ, VASP relaxed eleven defect structures with PBEsol, and then, with r²SCAN, the best at each charge that the defect held. A relaxation stops, often at its first step in the second functional, once it is predicted to gain under 4 meV more in the first or 8 meV in the second, and that gain is counted. One that runs out of steps may have up to 50 meV left. The size correction (after Kumagai and Oba) uses a static permittivity of 6.5 to 7.7 by axis.", "Each charge's spin was chosen at a k-point that splits degenerate levels, and in PBEsol unless another came close there, so a higher one may be the true one. Only the nearest neighbours are listed, so longer bonds may be left out. HSE06 often makes so wide a gap too narrow, by a few tenths of an eV or, in the widest, by over 2 eV, so levels may lie further from one edge or both than is given, and one just inside the true gap may be missed. The edges' error also passes into the formation energies of charged states, and of those with a shallow or localised carrier.", "The remaining notes are on the crystal's structure and ground state.", "The gap in r²SCAN is typically 20 to 30% too narrow, by our tests."], "caution": "Some of these results are doubtful; see the notes after them.", "structure": {"cell": {"a": 5.272, "b": 8.629, "c": 9.236, "beta": 104.62}, "sites": [["Na", "2e", 0, 0.052, 0.25], ["Na", "2f", 0.5, 0.4571, 0.25], ["Mg", "2e", 0, 0.6553, 0.25], ["Si", "2f", 0.5, 0.8469, 0.25], ["Si", "4g", 0.1989, 0.3351, 0.4628], ["Si", "4g", 0.3182, 0.1515, 0.0448], ["O", "4g", 0.0854, 0.2472, 0.0924], ["O", "4g", 0.1929, 0.4942, 0.9018], ["O", "4g", 0.2606, 0.1558, 0.8621], ["O", "4g", 0.3004, 0.307, 0.6439], ["O", "4g", 0.3168, 0.0151, 0.6243], ["O", "4g", 0.3994, 0.2336, 0.3872]], "relaxed_in": "r²SCAN", "starting_structure": "a measured one from the Crystallography Open Database"}, "values": {"host_band_gap_eV": 7.0, "stable_charges": [1, 0, -1], "transition_levels": [{"charges": "+1/0", "above_valence_band_eV": null, "below_conduction_band_eV": null}, {"charges": "0/-1", "above_valence_band_eV": 2.2, "below_conduction_band_eV": 4.8, "kind": "hole localised at the defect"}], "formation_energy_with_fermi_level_at_valence_band_top_eV": {"+1": null, "0": 1.36, "-1": 3.56}, "formation_energy_with_fermi_level_in_mid_gap_eV": 0.06, "growth_for_these_energies": {"favours_the_defect": "most", "chemical_potentials_from_elements_at_0_K_eV": {"Li": -3.14, "Mg": -5.18}, "in_equilibrium_with": ["the phases into which the crystal would decompose, in its place", "O₂ gas at 1000 K and 1 bar", "solid SiO₂ from the Materials Project", "solid Na₂Si₂O₅ from the Materials Project", "solid Na₂Mg₂Si₆O₁₅", "solid Li₂Si₂O₅ from the Materials Project"]}, "unpaired_electrons": {"+1": 2, "0": 1, "-1": 0}, "capture_of_a_carrier": {"charge_before": 0, "captures": "electron", "zero_phonon_line_eV": 4.8, "relaxation_energy_eV": 1.82, "mean_phonon_energy_meV": 73, "huang_rhys_factor": 25.1, "classical_barrier_to_nonradiative_capture_eV": 1.21, "emission_peak_if_radiative_eV": 2.98, "emission_width_at_300_K_eV": 0.91}}, "ground_state": {"method": "r²SCAN", "program": "our DFT code", "energy_above_hull_meV_per_atom": 13, "magnetic_order": "none"}, "notes_on_the_results": {"notes": ["Aligned by the mean electrostatic potential, HSE06's valence-band top lies 0.86 eV below r²SCAN's, and its conduction-band bottom 0.22 eV above r²SCAN's, whose gap is 5.92 eV with the supercell's settings. Unless it is said below, a deep level stays put while those edges move, so its depth changes by that edge's shift.", "At the level (0/−1) the hole is localised on a pair of O that were 3.01 Å apart. Its energy is taken from the orbital that it empties, in the distorted cell with that orbital filled, since r²SCAN would spread it out, and moves with the valence-band top from r²SCAN to HSE06.", "At a charge of −1, it has 6 O at 1.97 to 2.33 Å, where Mg had 6 O at 1.99 to 2.21 Å. At a charge of +1, with two unpaired electrons and 89% of the atoms' spin on four O, it has 6 O at 2.04 to 2.22 Å, where Mg had 6 O at 1.99 to 2.21 Å. At a charge of 0 the defect has the localised hole. It is shared by two O, which close from 3.01 to 2.37 Å and hold 62% and 31% of its orbital.", "These energies put the crystal 13 meV per atom above its competing phases of other formulas, which is within the functional's error, so it is taken as level with them, which narrows the chemical potentials' range or fixes them.", "At a charge of 0 the defect can capture an electron from the conduction-band bottom, which frees 4.80 eV. The atoms then move, by 3.3 amu^½ Å in mass-weighted distance, and give 1.82 eV to phonons, so the emission peaks at 2.98 eV. Of that relaxation, 0.39 eV is the correction for the cell's size, mostly for the ions' polarisation beyond it. The motion and its forces are only those within the cell. By the forces that set off that motion, the phonons' mean energy is 73 meV, and so the Huang–Rhys factor is 25. That makes the band 0.86 eV wide at half its height in the cold, and 0.91 eV at 300 K. The two states' parabolas cross 1.2 eV up, which is the classical barrier to capture without light. Any error in HSE06's gap passes into these energies. Stiff modes rule the phonons' mean energy, so the Huang–Rhys factor is a lower bound. The electron is taken from its band's edge, though by this method it first traps itself in this crystal, by perhaps 0.61 eV, which would lower the zero-phonon line by as much. In our tests in GaN, this method's emission peaks were 0.15 to 0.9 eV too low.", "At a charge of +1 the second hole comes out 2.14 eV less deep than the first, but from plain r²SCAN, which tends to spread such carriers. So that charge may well lie lower, and its energy and levels aren't settled. By this method a hole also traps itself in the perfect crystal, by 1.27 eV, so no more than the rest of its depth binds it to the defect.", "These numbers aren't settled, and are only for information. With the Fermi level at the valence-band top, the formation energy came out at 1.30 eV at a charge of +1. Counted from the valence-band top, the runs put the level (+1/0) at 0.06 eV.", "O₂ is taken as no richer than at 1000 K and 1 bar, and all else is at 0 K. With the Fermi level less than 3.44 eV below the conduction-band bottom its energy is below zero, so it would form until it had pushed the Fermi level back."]}, "run_times": {"this_property": ["Our DFT code, r²SCAN single point (40 atoms, 24 k-points): 16 s on 4 vCPUs (AMD EPYC).", "Our DFT code, HSE06 single point with band energies (40 atoms, 16 k-points, bands at 1 k-point): 2.4 min on 16 vCPUs (Intel Xeon).", "Our DFT code, r²SCAN single point with band energies (40 atoms, 54 k-points, bands at 4 k-points): 10 s on 16 vCPUs (Intel Xeon).", "Our DFT code, r²SCAN DFPT Γ-point phonons, permittivity and Born charges with their ground state (40 atoms, 24 k-points, further k-points of its own for the field's response): 1.7 min on 16 vCPUs (AMD EPYC).", "pydefect, finite-size charge corrections, 17 runs: 2 to 5 s each on 4 vCPUs, summing to 60 s.", "Its runs, timed or not, include those on the perfect crystal, and any on an element, but not those behind its hull of competing phases."]}}